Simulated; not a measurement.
{"title": "The residual resistivity of Ta (bcc) with Nb on sites of Ta, 12.0 for each 100 of all its sites", "composition, at.%": {"Ta": 88.0, "Nb": 12.0}, "the perfect crystal": "Ta (bcc), Im-3m (229)", "series": ["The residual resistivity of Ta (bcc) with Nb on sites of Ta", "The residual resistivity of Ta (bcc) with defects, about 12 for each 100 of all the crystal's sites", "The residual resistivity of metals with Nb on sites of the host, about 12 for each 100 of all the crystal's sites"], "method": "The Kubo–Greenwood formula, summed by our own script on the levels and velocities of plane-wave PAW DFT in VASP 6.6.1, in r²SCAN, PBEsol and LDA, all on structures that PBEsol relaxed at 400 eV on 2×2×2 k-points. Each method has one self-consistent run on each cell, on 8 other inequivalent k-points, at 400 eV, with a Gaussian smearing of 0.1 eV and the PBE PAW datasets Nb_pv and Ta. The runs have no spin, and no moments were tried. A periodic cell conducts perfectly by itself, so each one's conductivity, as a mean over directions, was summed with an added scattering rate η of 0.1 to 0.5 eV (a Lorentzian's half width), and fitted to 1/(ρ + aη) + cη. The result is the cells' mean ρ, and the extrapolation is our own. The atoms are at rest, so it leaves out phonons, as well as grain boundaries, surfaces, spin–orbit coupling and localisation beyond the cell.", "structures found by": "Three supercells of different shapes each had 200 Ta sites. In each, 24 random Ta atoms were replaced by Nb. Each cell was shaken and relaxed on the learned potential PET-MAD, and PBEsol then relaxed its atoms and its cell. The disorder is frozen in, and wasn't annealed. We didn't calculate whether the crystal would hold so much, or would hold it in this form, so a real film may instead have other defects, clusters or a second phase.", "our tests": "We compared about 680 of our results with about 3 defects for each 100 sites, in PBEsol, with the dilute limit by another method and program, which they needn't match exactly. In hosts with ample carriers, about 530 defects with no spin gave a median of 0.99 times that limit, with four fifths between 0.78 and 1.22 times, and all between 0.3 and 2.5. Another 70 weak scatterers, whose limit is under 5 µΩ·cm, gave 0.8 to 2.3 times, and 34 that were run with spin 0.2 to 1.9. In semimetals and other hosts with few carriers, 46 gave 0.1 to 3.3 times. That leaves out the cases that we call unresolved and ten whose guests lay in another place, and no larger amount was compared. The functionals share these errors, so their spread is no bound on them.", "lab check": "This method narrowly passed its lab check on crystals. r²SCAN (or PBEsol, for three with moments) was off by a factor of 1.32 on average, where our limit for passing is 1.35, against the measured residual resistivities of 21 crystals with 2 to 26% of vacancies or solutes. It gave 0.6 to 1.3 times the measured value, but 3.5 times for one nitride whose perfect crystal is unstable. It put in the right order all ten pairs that differ only in amount, and whose measured values differ by over 20%. None had interstitials or exchanged atoms, and none was of NiAl, TiN, Ru, Mo, Rh or Ir.", "doubts": ["Spin–orbit coupling, which these values lack, raised the resistivity of a lone defect of their sort by 37% in our other runs."], "results": {"r²SCAN": {"the residual resistivity, in µΩ·cm": 1.8, "the same from each cell alone, µΩ·cm": [1.9, 1.9, 1.7], "the same from η of 0.2 to 0.6 eV, µΩ·cm": 1.9, "the same for the perfect crystal, which should give zero, µΩ·cm": 0.0, "states at the Fermi level, per eV and atom": 1.2, "the perfect crystal's states there": 1.2}, "PBEsol": {"the residual resistivity, in µΩ·cm": 1.6, "the same from each cell alone, µΩ·cm": [1.6, 1.8, 1.5], "the same from η of 0.2 to 0.6 eV, µΩ·cm": 1.7, "the same for the perfect crystal, which should give zero, µΩ·cm": 0.0, "states at the Fermi level, per eV and atom": 1.2, "the perfect crystal's states there": 1.3}, "LDA": {"the residual resistivity, in µΩ·cm": 1.5, "the same from each cell alone, µΩ·cm": [1.5, 1.5, 1.4], "the same from η of 0.2 to 0.6 eV, µΩ·cm": 1.6, "the same for the perfect crystal, which should give zero, µΩ·cm": 0.0, "states at the Fermi level, per eV and atom": 1.3, "the perfect crystal's states there": 1.3}}, "the methods' range, as % of their mean": 18, "the resistivity over the number of defects for each 100 of all the sites, µΩ·cm": {"r²SCAN": 0.15, "PBEsol": 0.13, "LDA": 0.12}, "each element's rough share of the states at the Fermi level within the atoms' spheres, in r²SCAN, %": {"Ta": 89, "Nb": 11}, "the relaxed cells, in PBEsol": {"density, g/cm³": 16.1, "the perfect crystal's density, g/cm³": 17.1, "swelling over the perfect crystal with as many sites, % by volume (unsure by 0.5 points or more)": 0.1, "the largest principal strain of any cell against the perfect crystal, at equal volumes, % (unsure by up to 2 points)": 0.4, "rms move of the atoms from their sites, Å": 0.02, "shortest and typical distance from an atom of the first element to the nearest of the second, Å": {"Nb–Nb": [2.81, 3.07], "Nb–Ta": [2.8, 2.82], "Ta–Ta": [2.8, 2.82]}}, "the first cell": {"vectors, Å": [[-3.278, -6.549, -13.083], [3.261, -13.102, 6.548], [-14.739, -1.654, 4.912]], "atoms, Å": [["Nb", -1.63, -14.74, -8.17], ["Nb", -13.11, -13.12, -6.52], ["Nb", -13.12, -19.66, 0.02], ["Nb", -9.84, -16.39, -3.25], ["Nb", -14.75, -14.75, -1.64], ["Nb", -9.84, -9.84, -6.54], ["Nb", -16.38, -9.84, -3.27], ["Nb", -0.01, -13.1, -3.26], ["Nb", -6.56, -16.38, 3.28], ["Nb", -0.02, -13.1, 0.02], ["Nb", -14.74, -8.2, -1.63], ["Nb", -13.11, -9.83, -0.01], ["Nb", -3.29, -6.55, -3.29], ["Nb", -3.29, -13.11, 3.28], ["Nb", -13.1, -9.84, 3.3], ["Nb", -11.49, -11.48, 4.9], ["Nb", -3.29, -6.55, 0.02], ["Nb", -6.56, -13.13, 6.55], ["Nb", -9.84, -6.57, 3.26], ["Nb", -6.54, -6.56, 3.28], ["Nb", -1.63, -1.64, -1.63], ["Nb", -9.84, -13.11, 9.81], ["Nb", -6.57, -9.82, 6.54], ["Nb", -1.66, -8.19, 4.92], ["Ta", -9.82, -19.68, -3.24], ["Ta", -8.21, -18.01, -4.9], ["Ta", -6.55, -16.38, -6.54], ["Ta", -6.57, -19.65, -3.27], ["Ta", -4.92, -18.01, -4.9], ["Ta", -3.29, -16.37, -6.54], ["Ta", -1.67, -18.02, -4.9], ["Ta", -14.75, -14.75, -4.92], ["Ta", -14.75, -18.05, -1.62], ["Ta", -13.11, -16.37, -3.26], ["Ta", -11.48, -14.75, -4.9], ["Ta", -9.82, -13.11, -6.51], ["Ta", -8.2, -11.46, -8.17], ["Ta", -6.56, -9.84, -9.81], ["Ta", -4.91, -8.19, -11.43], ["Ta", -11.48, -18.02, -1.62], ["Ta", -8.2, -14.76, -4.89], ["Ta", -6.57, -13.11, -6.54], ["Ta", -4.91, -11.45, -8.17], ["Ta", -3.28, -9.82, -9.8], ["Ta", -8.2, -18.01, -1.63], ["Ta", -6.55, -16.39, -3.27], ["Ta", -4.92, -14.74, -4.89], ["Ta", -3.3, -13.11, -6.54], ["Ta", -1.64, -11.47, -8.17], ["Ta", -4.92, -18.02, -1.63], ["Ta", -3.28, -16.37, -3.26], ["Ta", -1.64, -14.74, -4.88], ["Ta", -0.01, -16.4, -3.26], ["Ta", -16.38, -9.86, -6.56], ["Ta", -14.75, -8.19, -8.17], ["Ta", -14.75, -11.48, -4.9], ["Ta", -13.13, -9.82, -6.54], ["Ta", -11.45, -8.2, -8.17], ["Ta", -13.11, -13.11, -3.25], ["Ta", -11.48, -11.47, -4.9], ["Ta", -8.2, -8.19, -8.17], ["Ta", -6.56, -6.55, -9.81], ["Ta", -13.12, -16.37, 0.01], ["Ta", -11.45, -14.75, -1.62], ["Ta", -9.84, -13.09, -3.27], ["Ta", -8.19, -11.46, -4.9], ["Ta", -6.54, -9.83, -6.54], ["Ta", -4.94, -8.19, -8.18], ["Ta", -3.27, -6.55, -9.81], ["Ta", -11.49, -18.03, 1.65], ["Ta", -9.84, -16.39, 0.03], ["Ta", -8.2, -14.75, -1.63], ["Ta", -6.57, -13.11, -3.27], ["Ta", -4.92, -11.47, -4.91], ["Ta", -3.27, -9.82, -6.54], ["Ta", -8.2, -18.02, 1.66], ["Ta", -6.56, -16.38, -0.01], ["Ta", -4.93, -14.75, -1.63], ["Ta", -3.3, -13.1, -3.26], ["Ta", -1.64, -11.47, -4.91], ["Ta", -3.28, -16.37, 0.01], ["Ta", -1.64, -14.74, -1.63], ["Ta", -0.02, -16.4, 0.01], ["Ta", -14.75, -8.2, -4.92], ["Ta", -13.09, -6.56, -6.54], ["Ta", -14.75, -11.47, -1.63], ["Ta", -13.09, -9.83, -3.29], ["Ta", -11.46, -8.2, -4.91], ["Ta", -9.83, -6.54, -6.54], ["Ta", -13.12, -13.13, 0.0], ["Ta", -11.48, -11.47, -1.62], ["Ta", -9.84, -9.84, -3.25], ["Ta", -8.2, -8.2, -4.91], ["Ta", -6.56, -6.55, -6.53], ["Ta", -4.92, -4.92, -8.18], ["Ta", -13.12, -16.39, 3.28], ["Ta", -11.46, -14.75, 1.65], ["Ta", -9.83, -13.11, 0.01], ["Ta", -8.19, -11.47, -1.63], ["Ta", -6.56, -9.83, -3.27], ["Ta", -4.92, -8.19, -4.9], ["Ta", -3.29, -6.55, -6.56], ["Ta", -9.85, -16.39, 3.28], ["Ta", -8.2, -14.75, 1.65], ["Ta", -6.56, -13.12, 0.01], ["Ta", -4.93, -11.47, -1.64], ["Ta", -3.28, -9.85, -3.27], ["Ta", -1.66, -8.18, -4.88], ["Ta", -4.92, -14.75, 1.65], ["Ta", -3.3, -13.11, -0.01], ["Ta", -1.64, -11.47, -1.63], ["Ta", -14.74, -11.45, 1.65], ["Ta", -1.65, -14.74, 1.64], ["Ta", 1.62, -14.73, 1.63], ["Ta", -16.37, -6.55, -3.25], ["Ta", -13.11, -6.57, -3.27], ["Ta", -11.46, -8.2, -1.63], ["Ta", -9.83, -6.58, -3.27], ["Ta", -8.19, -4.91, -4.9], ["Ta", -13.12, -13.13, 3.28], ["Ta", -11.49, -11.48, 1.62], ["Ta", -9.81, -9.83, 0.01], ["Ta", -8.19, -8.2, -1.64], ["Ta", -6.57, -6.56, -3.27], ["Ta", -4.91, -4.92, -4.9], ["Ta", -11.46, -14.77, 4.92], ["Ta", -9.84, -13.1, 3.28], ["Ta", -8.2, -11.48, 1.63], ["Ta", -6.55, -9.83, 0.01], ["Ta", -4.92, -8.19, -1.64], ["Ta", -1.63, -4.92, -4.9], ["Ta", -9.83, -16.39, 6.56], ["Ta", -8.2, -14.75, 4.92], ["Ta", -6.58, -13.09, 3.26], ["Ta", -4.92, -11.47, 1.64], ["Ta", -3.29, -9.85, 0.01], ["Ta", -1.67, -8.18, -1.63], ["Ta", -4.93, -14.75, 4.91], ["Ta", -1.65, -11.47, 1.65], ["Ta", -0.03, -9.81, 0.0], ["Ta", -1.68, -14.74, 4.91], ["Ta", 0.01, -13.11, 3.29], ["Ta", 1.62, -11.45, 1.64], ["Ta", -14.74, -4.91, -1.63], ["Ta", -14.72, -8.21, 1.66], ["Ta", -13.1, -6.54, 0.0], ["Ta", -11.47, -4.92, -1.64], ["Ta", -11.47, -8.21, 1.64], ["Ta", -9.83, -6.56, -0.01], ["Ta", -8.2, -4.92, -1.64], ["Ta", -6.53, -3.3, -3.27], ["Ta", -9.81, -9.86, 3.28], ["Ta", -8.19, -8.19, 1.65], ["Ta", -6.58, -6.56, -0.02], ["Ta", -4.91, -4.92, -1.63], ["Ta", -3.27, -3.26, -3.27], ["Ta", -11.48, -14.75, 8.19], ["Ta", -9.86, -13.11, 6.54], ["Ta", -8.18, -11.48, 4.92], ["Ta", -6.56, -9.85, 3.26], ["Ta", -4.92, -8.19, 1.64], ["Ta", -1.64, -4.94, -1.63], ["Ta", -8.21, -14.74, 8.18], ["Ta", -4.92, -11.47, 4.92], ["Ta", -3.29, -9.81, 3.28], ["Ta", -1.65, -8.19, 1.62], ["Ta", 0.01, -6.56, 0.0], ["Ta", -3.28, -13.11, 6.57], ["Ta", -1.65, -11.48, 4.91], ["Ta", -0.02, -9.82, 3.28], ["Ta", -0.02, -13.11, 6.55], ["Ta", 1.61, -11.46, 4.92], ["Ta", -14.76, -4.93, 1.64], ["Ta", -13.12, -6.54, 3.27], ["Ta", -11.46, -4.93, 1.64], ["Ta", -9.83, -3.3, 0.02], ["Ta", -13.1, -9.84, 6.55], ["Ta", -11.47, -8.18, 4.91], ["Ta", -8.19, -4.93, 1.65], ["Ta", -6.55, -3.29, 0.0], ["Ta", -11.48, -11.48, 8.21], ["Ta", -9.86, -9.86, 6.54], ["Ta", -8.2, -8.2, 4.91], ["Ta", -4.91, -4.92, 1.64], ["Ta", -3.28, -3.26, 0.0], ["Ta", -8.2, -11.48, 8.19], ["Ta", -4.94, -8.2, 4.91], ["Ta", -3.27, -6.56, 3.3], ["Ta", -1.64, -4.92, 1.64], ["Ta", -0.02, -3.28, 0.0], ["Ta", -0.01, -6.56, 3.28], ["Ta", -13.08, -3.31, 3.28], ["Ta", -13.13, -6.56, 6.55], ["Ta", -11.46, -4.94, 4.91], ["Ta", -9.83, -3.27, 3.28], ["Ta", -8.19, -1.65, 1.63], ["Ta", -8.2, -4.93, 4.91], ["Ta", -6.56, -3.27, 3.25], ["Ta", -4.91, -1.65, 1.64], ["Ta", -11.48, -14.75, 11.46]]}, "run_times": ["relaxations with the learned potential PET-MAD, and not DFT, 4 runs (200 atoms): 21 to 104 s each on 4 vCPUs (AMD EPYC, Intel Xeon).", "PBEsol relaxation, in VASP, 8 runs (200 atoms): 259 to 2,397 s each on 32 vCPUs (AMD EPYC, Intel Xeon).", "r²SCAN single point with optical matrix elements, in VASP, 6 runs (200 atoms): 3,623 to 5,577 s each on 32 vCPUs (AMD EPYC, Intel Xeon).", "PBEsol single point with optical matrix elements, in VASP, 6 runs (200 atoms): 925 to 6,882 s each on 32 vCPUs (AMD EPYC, Intel Xeon).", "LDA single point with optical matrix elements, in VASP, 6 runs (200 atoms): 1,363 to 3,803 s each on 32 vCPUs (AMD EPYC, Intel Xeon)."]}